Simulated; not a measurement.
{"formula": "RbGa(NH2)4", "space_group": "P4/n", "property": "electric field gradients and quadrupole couplings", "method": {"name": "r²SCAN+rVV10", "program": "dft", "known_error": "In our tests on 74 crystals, 83 quadrupole couplings of various elements lay typically 10% from the measured ones, and within 25% four times in five, though small ones can be far off."}, "notes": ["The gradients are for atoms at rest. Vzz is the tensor's principal value of largest size. A coupling is the size of eQVzz/h, for the isotope's tabulated quadrupole moment Q (Stone, IAEA, INDC(NDS)-0833, 2021). A site's number counts its element's sites in the structure's order.", "Our tests had no ²H, and no ¹⁴N in a molecule. Where water or a CH₃, NH₃ or NH₄ group turns, a measured coupling is an average, and can be far smaller.", "The remaining notes are on the crystal's structure and ground state.", "The gap in r²SCAN+rVV10 is typically 20 to 30% too narrow, by our tests."], "caution": "The crystal's structure or ground state is in some doubt; see the notes after the results.", "values": {"sites": {"Rb": {"Vzz_1e21_V_per_m2": -0.138, "asymmetry": 0.0, "isotope": "87Rb", "quadrupole_coupling_size_MHz": 0.446, "highest_NQR_line_MHz": 0.223}, "Ga": {"Vzz_1e21_V_per_m2": -1.53, "asymmetry": 0.0, "Vzz_axis": "along c", "isotope": "69Ga", "quadrupole_coupling_size_MHz": 6.31, "highest_NQR_line_MHz": 3.16}, "N": {"Vzz_1e21_V_per_m2": -6.62, "asymmetry": 0.52, "isotope": "14N", "quadrupole_coupling_size_MHz": 3.27, "highest_NQR_line_MHz": 2.87}, "H1": {"Vzz_1e21_V_per_m2": 3.64, "asymmetry": 0.12, "isotope": "2H", "quadrupole_coupling_size_MHz": 0.252, "highest_NQR_line_MHz": 0.196}, "H2": {"Vzz_1e21_V_per_m2": 3.49, "asymmetry": 0.11, "isotope": "2H", "quadrupole_coupling_size_MHz": 0.241, "highest_NQR_line_MHz": 0.188}}}, "structure": {"origin_choice": 2, "cell": {"a": 7.375, "c": 4.807}, "sites": [["Rb", "2c", 0.25, 0.25, 0.3201], ["Ga", "2a", 0.25, 0.75, 0], ["N", "8g", 0.0644, 0.6709, 0.2514], ["H", "8g", 0.0363, 0.4124, 0.817], ["H", "8g", 0.111, 0.8824, 0.5757]], "relaxed_in": "r²SCAN+rVV10", "starting_structure": "a guess, made by putting other elements into another crystal's structure, and relaxing or resizing it with learned potentials"}, "ground_state": {"method": "r²SCAN+rVV10", "program": "dft", "energy_above_hull_meV_per_atom": 0, "magnetic_order": "none"}, "notes_on_the_results": {"notes": ["By Löwdin's projections, Ga's p orbital along the axis of Vzz holds 0.45 electrons, and the two across it 0.50 each on average. These counts move charge from anions to cations, so they compare only between sites with like neighbours, and to about 0.03 electron. In our tests an imbalance of under 0.2 electron followed the gradient poorly.", "The remaining notes are on the crystal's structure and ground state.", "The crystal's relaxation moved far from the starting structure."]}, "run_times": {"this_property": ["r²SCAN+rVV10 single point with electric field gradients (28 atoms, 144 k-points): 7 s on 16 vCPUs (Intel Xeon).", "r²SCAN+rVV10 single point (28 atoms, 144 k-points): 5 s on 16 vCPUs (AMD EPYC).", "Together these used 3.2 vCPU-minutes."]}}